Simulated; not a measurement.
{"formula": "Cu2Al2SeS3", "space_group": "C2", "property": "Seebeck coefficient against doping and temperature", "of": {"carriers": "electrons"}, "method": {"name": "Boltzmann equation at a constant relaxation time, on HSE06's bands with spin–orbit coupling, as our own script fitted them to its levels and r²SCAN's", "program": "The DFT code and BoltzTraP2 26.3.1"}, "notes": ["BoltzTraP2 interpolated the bands from 411 k-points that symmetry leaves distinct, and misses further points near the edges by about 2 meV.", "Each mass is that of one parabolic band with as many electrons and the same conductivity or Seebeck coefficient.", "The values without an axis are for grains of all orientations side by side. In so low a symmetry the axes are the conductivity's principal ones, which are found anew at each doping and temperature.", "While one sign of carrier conducts, the coefficient depends on how the relaxation time changes with energy, and not on its length. The second set of values has scattering in proportion to the density of states, which in doped crystals missed measurements by more, nearly always falling short, and sometimes had the wrong sign.", "Doping only moves the Fermi level in the static crystal's bands, which is crude at 10²¹ per cm³. Phonon drag and polarons are left out, and whether the crystal can be so doped or so heated isn't calculated.", "The remaining notes are on the crystal's structure and ground state.", "r²SCAN puts Cu's and Ag's filled d levels too high, so such a compound's gap is typically 0.6 to 1.1 eV too narrow, and can close."], "caution": "Some of these results are doubtful; see the notes after them.", "structure": {"cell": {"a": 11.871, "b": 5.365, "c": 5.369, "beta": 116.57}, "sites": [["Cu", "4c", 0.1321, 0, 0.8676], ["Al", "4c", 0.1274, 0.5205, 0.3839], ["Se", "2a", 0, 0.2625, 0], ["S", "2b", 0, 0.7578, 0.5], ["S", "4c", 0.2501, 0.2652, 0.7413]], "relaxed_in": "r²SCAN", "starting_structure": "a calculated one from the Open Quantum Materials Database"}, "values": {"net_doping_per_cm3": [1e+18, 1e+19, 1e+20, 1e+21], "seebeck_coefficient_microvolt_per_K": {"300 K": [-322, -147, -70, null], "600 K": [-446, -261, -134, null], "900 K": [-540, -348, -190, null]}, "seebeck_coefficient_with_scattering_by_density_of_states_microvolt_per_K": {"300 K": [-264, -92, -11, null], "600 K": [-353, -164, -36, null], "900 K": [-420, -227, -74, null]}, "seebeck_coefficient_by_axis_microvolt_per_K": {"best conducting": {"300 K": [-323, -148, -69, null], "600 K": [-446, -260, -132, null], "900 K": [-537, -345, -188, null]}, "second": {"300 K": [-323, -147, -67, null], "600 K": [-444, -258, -131, null], "900 K": [-537, -345, -189, null]}, "third": {"300 K": [-320, -146, -75, null], "600 K": [-450, -265, -140, null], "900 K": [-545, -353, -194, null]}}, "conductivity_over_relaxation_time_1e18_per_ohm_m_s": {"300 K": [0.1, 0.99, 7.6, null], "600 K": [0.09, 0.87, 7.3, null], "900 K": [0.078, 0.77, 6.9, null]}, "conductivity_over_relaxation_time_by_axis_1e18_per_ohm_m_s": {"best conducting": {"300 K": [0.11, 1.0, 7.9, null], "600 K": [0.094, 0.91, 7.6, null], "900 K": [0.081, 0.8, 7.1, null]}, "second": {"300 K": [0.11, 1.0, 7.5, null], "600 K": [0.091, 0.88, 7.2, null], "900 K": [0.078, 0.77, 6.8, null]}, "third": {"300 K": [0.096, 0.91, 7.3, null], "600 K": [0.084, 0.82, 7.1, null], "900 K": [0.075, 0.74, 6.8, null]}}, "fermi_level_above_the_conduction_band_bottom_eV": {"300 K": [-0.03, 0.05, 0.21, null], "600 K": [-0.12, 0.01, 0.19, null], "900 K": [-0.26, -0.07, 0.15, null]}, "conductivity_mass_in_electron_masses": {"300 K": [0.27, 0.29, 0.37, null], "600 K": [0.31, 0.32, 0.39, null], "900 K": [0.36, 0.37, 0.41, null]}, "seebeck_mass_in_electron_masses": {"300 K": [0.26, 0.27, 0.52, null], "600 K": [0.35, 0.37, 0.56, null], "900 K": [0.48, 0.5, 0.63, null]}, "highest_power_factor_over_relaxation_time_1e10_W_per_m_K2_s": {"300 K": 5.5, "600 K": 20, "900 K": 39}, "doping_at_that_power_factor_per_cm3": {"300 K": 9e+20, "600 K": 9e+20, "900 K": 8e+20}, "seebeck_coefficient_at_that_power_factor_microvolt_per_K": {"300 K": -33, "600 K": -64, "900 K": -94}, "with_a_coefficient_of_at_least_100_microvolt_per_K": {"highest_power_factor_over_relaxation_time_1e10_W_per_m_K2_s": {"300 K": 2.4, "600 K": 17, "900 K": 39}, "doping_at_that_power_factor_per_cm3": {"300 K": 3e+19, "600 K": 3e+20, "900 K": 7e+20}, "seebeck_coefficient_at_that_power_factor_microvolt_per_K": {"300 K": -101, "600 K": -100, "900 K": -101}}, "gap_of_these_bands_eV": 2.85}, "ground_state": {"method": "r²SCAN", "program": "dft", "energy_above_hull_meV_per_atom": 5, "magnetic_order": "none"}, "notes_on_the_results": {"notes": ["The bands are r²SCAN's, corrected by a fit to HSE06's own levels at 56 k-points. Near the edges the fit misses a point that is left out of it by about 3 meV, on average.", "The bands have a gap of 2.85 eV, against a gap of 2.01 eV in r²SCAN with spin–orbit coupling.", "Within 0.3 eV of their bottom, the conduction bands have minima at Γ (one valley), at the zone-boundary point k = (1, 0, 0) (one valley, 0.15 eV higher) and at Γ (one valley, 0.28 eV higher). Here k is in the reciprocal axes of the conventional cell. Valleys with a barrier of under 15 meV between them count as one.", "A null Seebeck coefficient at one doping is where the Fermi level would lie over 0.5 eV beyond the gap, which wasn't calculated.", "The highest power factor is sought among the dopings of 10¹⁷ to 10²¹ per cm³ that give the coefficient the carriers' own sign, and leave the Fermi level within 0.5 eV of the gap. At 300 K it is still rising at one of those limits. At 300, 600 and 900 K its coefficient is under 100 μV/K in size, so the carriers' own conduction of heat would leave a poor thermoelectric."], "on_the_method": {"known_error": "In our only tests with gaps over 1 eV in r²SCAN, on three oxides and TiCoSb, whose gaps reach 2.2 eV, it fell short of all 14 measured coefficients, typically by a third."}}, "run_times": {"this_property": ["r²SCAN+SOC single point with band energies, 6 runs (8 atoms, 60 k-points): from 12 s (bands at 13 k-points) to 32 s (bands at 173 k-points) on 16 vCPUs (AMD EPYC), summing to 1.9 min.", "Gaussian-process model of a hybrid's correction to the bands, 3 runs: 2 to 4 s each on 4 vCPUs (AMD EPYC), summing to 8 s.", "HSE06+SOC single point with band energies, 2 runs (8 atoms, 32 k-points, light settings): 2.1 min (bands at 19 k-points) and 2.9 min (bands at 24 k-points) on 16 vCPUs (AMD EPYC).", "BoltzTraP2, band interpolation and Boltzmann transport (8 atoms, 14 bands, 411 irreducible k-points): 8 s on 4 vCPUs (AMD EPYC).", "BoltzTraP2, band interpolation and search for valleys (8 atoms, 14 bands, 411 irreducible k-points): 6 s on 4 vCPUs (AMD EPYC).", "Together these used 1.9 vCPU-hours."]}}